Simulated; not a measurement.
{"formula": "MnBr2·2H2O", "space_group": "C2/m", "property": "effective masses", "method": {"name": "r²SCAN+U+rVV10 without spin–orbit coupling or phonons, as the bare bands' conductivity masses, averaged over each edge's carriers at 300 K", "program": "The DFT code and BoltzTraP2 26.3.1", "known_error": "We have no test on magnets, whose masses depend strongly on the functional and the U."}, "notes": ["A carrier's mass is the harmonic mean over directions.", "The distance to the next band is the least at one k-point, among the states within 0.1 eV of the edge.", "The moments are held in their order, which a real crystal may have lost at 300 K. Another order, even of nearly the same energy, can halve or double a heavy mass.", "Values are capped at 50 mₑ. A heavier mass is only rough, and the interpolation's noise can make it far too light.", "The magnetic cell is 4 times as large as the crystal's primitive cell. That folds the bands, so the next band can be the same one, brought from another wavevector.", "These masses can depend strongly on the U, and with the same U two codes differed by a quarter in one of our tests. Real carriers in such a crystal may hop as small polarons, which are left out.", "The remaining notes are on the crystal's structure and ground state.", "In our tests on oxides of divalent Mn or Ni, the gap in r²SCAN with a U was mostly too narrow, by up to 1.8 eV.", "r²SCAN+U+rVV10 can choose the wrong magnetic order, or give one to a crystal that really has none."], "values": {"electron_mass_mₑ": 0.37, "electron_masses_by_direction_mₑ": {"at 26° from the normal to the ab plane": 0.32, "along b": 0.39, "at 26° from a": 0.4}, "electron_density_of_states_mass_mₑ": 0.36, "effective_density_of_conduction_states_at_300_K_per_cm3": 5.4e+18, "distance_to_the_next_conduction_band_of_its_spin_eV": 0.2, "hole_mass_mₑ": 2.6, "hole_masses_by_direction_mₑ": {"at 2° from c": 1.5, "at 2° from the normal to the bc plane": 2.2, "along b": "over 50"}, "hole_density_of_states_mass_mₑ": 6.0, "effective_density_of_valence_states_at_300_K_per_cm3": 3.7e+20, "distance_to_the_next_valence_band_of_its_spin_eV": 0.07}, "structure": {"cell": {"a": 7.644, "b": 8.841, "c": 3.861, "beta": 97.43}, "sites": [["Mn", "2a", 0, 0, 0], ["O", "4g", 0, 0.2399, 0], ["H", "8j", 0.0784, 0.3053, 0.1524], ["Br", "4i", 0.2505, 0, 0.5514]], "relaxed_in": "r²SCAN+U+rVV10 (U = 1.7 eV on Mn)", "starting_structure": "a calculated one from the Materials Project"}, "ground_state": {"method": "r²SCAN+U+rVV10", "program": "dft", "energy_above_hull_meV_per_atom": 0, "magnetic_order": "antiferromagnetic"}, "notes_on_the_results": {"notes": ["Holes: 1.46 mₑ at 2° from c, 2.20 at 2° from the normal to the bc plane and 840 along b, with a harmonic mean of 2.63. Their density-of-states mass, with all bands and valleys, is 6.05 mₑ. At the edge's own wavevector, the next band of its spin lies 0.24 eV lower. Among the states within 0.1 eV of the edge, that vertical distance falls to about 0.07 eV."]}, "run_times": {"this_property": ["r²SCAN+U+rVV10 single point with band energies, 6 runs (36 atoms, 96 k-points, spin-polarised): from 18 s (bands at 33 k-points) to 95 s (bands at 261 k-points) on 16 vCPUs (AMD EPYC), summing to 6.5 min.", "BoltzTraP2, band interpolation and Boltzmann transport (36 atoms, 12 bands, 571 irreducible k-points): 21 s on 4 vCPUs (Intel Xeon).", "Together these used 1.8 vCPU-hours."]}}